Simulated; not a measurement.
{"title": "Electromigration: the electrons' wind on Ti as it jumps into a vacancy of TiSi2 (C49)", "method": "Plane-wave PAW DFT, at 570 eV with a Fermi–Dirac smearing of 0.1 eV and no spin–orbit coupling, in a cell of 120 sites at the cold lattice. r²SCAN relaxed this named jump's ends, from shaken starts, and its path, by a nudged elastic band of five images that also tried three routes to the side, and searched its start and top for lower electronic states. Other routes through the crystal weren't searched here. On a spline through that band, and with no further relaxation, 13 images (half of them by symmetry) gave self-consistent Hamiltonians on 4×4×4 k-points, which the program projected on s, p and d orbitals on 2×2×2. The highest energy is that of a parabola through the top three. The wind is from our own script, and not from that program. It sets each Hamiltonian into the infinite crystal, solves for the scattered waves at the Fermi level (broadened by 0.06 eV) to all orders, fills them as a current would with one relaxation time for all, and sums their work on the atom and its yielding neighbours. Between images it interpolates the Hamiltonians by a cubic, and takes more points of that wherever the force peaks. PBEsol, RPBE and LAK take the same path, scaled to each one's own volume of the crystal, and start from the same spin state. This is a jump in the bulk, whereas atoms in a thin line mostly move along its boundaries and faces. LAK's energies aren't given.", "our tests": "From cells of 64 sites to ones of 108 or 125, r²SCAN's K changed by 1 to 11% for the own atoms of Al, Cu and Mo, by 9 µΩ·cm (over half of a value near zero) for Rh's, and by 40% for Ni in NiAl. From about 100 sites to twice as many, it changed by 7% for that jump and by 4% for one of Al in CuAl2. Twice as many images changed it by 2% or less for Mn in Cu and Nb in Al3Nb, by 3 and 12 µΩ·cm (17% and nearly all, of values near zero) for Ir in IrAl and Rh in RhSi, and by 6 to 48% for Co in Cu, Rh, Ir, W and Co2Si, whose electronic state seems to switch on the way. A band of 11 images changed it by at most 5% in five crooked jumps, and twice the broadening raised Mo's by 11%. On unrelaxed jumps in PBEsol, a rough second route through the program's own linear response gave the force at the top within about 15% in Cu and Al and 35% in Mo. The single relaxation time is untested, and matters most where electrons and holes nearly cancel.", "lab check": "This method missed its lab check. Against 14 firmly measured effective charges times resistivities, nearly all in noble or simple metals, the main method had the wrong sign in 1 (sodium, whose cold cell distorted), and erred by a factor of 1.7 on average, with a wrong sign counted as tenfold. Against 14 less certain ones it had the wrong sign in 4, and the factor was 3.3. In transition metals its sign was wrong in 3 of 4. Most measurements include the direct force, and laboratories differ severalfold. We found none for Ru, Mo, Rh, Ir, W or a compound.", "host": {"formula": "TiSi2", "structure": "C49", "space group": "Cmcm (63)", "a, b and c in r²SCAN, Å": [3.528, 13.514, 3.565]}, "jump": {"sites": "from the Ti site to another", "length, Å": 3.31, "in units of a, b and c": [0.0, -0.21, 0.5], "its path, in r²SCAN": "With its copies this jump leads only along chains. By itself it then carries matter only that way, so K along the jump needn't be that of the drift."}, "result": {"about": "K is the current's work over the whole jump, divided by the jump's length, the charge e and the current density. It's negative where the atom is pushed along the electrons' flow, towards the anode, and K over the metal's resistivity is the wind's part of this jump's effective charge Z*. The field's direct force isn't in it. An element's measured Z* combines all the jumps that carry it through the crystal, and a solute's also has the flow of vacancies around it.", "the wind's coefficient K, in µΩ·cm, for a current along the jump": {"r²SCAN": 318, "PBEsol": 291, "RPBE": 281, "LAK": 294}, "K with the Fermi level 0.05 eV lower and higher, in r²SCAN": [275, 362], "direction": "As calculated, with the current along the jump, the wind pushes it against the electrons' flow in each method, and their range is 12% of their mean. K's real sign may be the opposite, since this method often had the wrong sign against the few, uncertain measurements in transition metals.", "K for other currents, over the jump's length in their direction, in r²SCAN": {"along b": 517, "along c": -170}, "the size of its mean force at 10 MA/cm², in r²SCAN, eV/µm": 0.32, "the highest energy over the start, with no current, eV": {"r²SCAN": 5.03, "PBEsol": 4.87, "RPBE": 4.57}, "rates": {"about": "The common logarithm of (kT/h) exp(−E/kT), per second, for this jump once the vacancy is there, with the highest energy as E. The prefactor is assumed, so it may be a power of ten or two off. In our tests, larger cells changed such barriers by up to 7%, or by up to about 2.5 powers of ten at 105 °C.", "105 °C": {"r²SCAN": -54.1, "PBEsol": -52.0, "RPBE": -48.0}, "400 °C": {"r²SCAN": -24.5, "PBEsol": -23.3, "RPBE": -21.1}}}, "along the path, in r²SCAN": {"the atom's progress along the jump at each image, Å": [0.0, 0.19, 0.42, 0.69, 1.01, 1.33, 1.65, 1.98, 2.3, 2.61, 2.89, 3.12, 3.31], "energy at each image, eV": [0.0, 0.38, 1.38, 2.76, 4.05, 4.81, 5.03, 4.81, 4.05, 2.76, 1.38, 0.38, 0.0], "K in each stretch between images, µΩ·cm": [257, 407, 745, 662, 96, -185, -185, 95, 664, 742, 405, 256], "its nearest atoms in r²SCAN, Å": {"at the start": ["2 Si at 2.57", "2 Si at 2.58", "1 Si at 2.64", "2 Si at 2.66", "1 Si at 2.67", "2 Si at 2.81"], "at the top": ["2 Si at 2.32", "2 Si at 2.48"]}, "the whole defect's resistivity, µΩ·cm per at.%": {"by our script, with Ziman's formula, along the jump": {"at the start": 120.0, "at the middle image": 191.0}, "at the start, as a mean over directions": {"by that formula": 89.0, "by the program's own solver, in r²SCAN": 87.1}}}, "series": ["The electrons' wind on the host atoms in conductors for wiring"], "structures, in r²SCAN": {"crystal": {"primitive vectors, Å": [[3.5275, 0.0, 0.0], [0.0, 0.0, 3.5654], [1.7638, -6.7569, 0.0]], "atoms, Å": ["Ti 1.7638 -5.3624 2.6741", "Ti 3.5275 -1.3945 0.8914", "Si 1.7638 -0.7882 2.6741", "Si 3.5275 -5.9687 0.8914", "Si 3.5275 -3.374 2.6741", "Si 1.7638 -3.3829 0.8914"], "supercell, in primitive vectors": [[-3, -2, 1], [-3, 2, 1], [-2, -2, -1]]}, "the jump's two sites, Å": [[1.7638, -5.3624, 2.6741], [1.7638, -8.1515, 4.4568]], "the atom and its nearest at the start, from its first site": ["Ti 0 -0.008 -0.012", "Si -1.771 -0.67 -1.748", "Si 1.771 -0.67 -1.748", "Si 1.731 -0.688 1.783", "Si -1.73 -0.688 1.783", "Si 0 1.967 -1.77", "Si -1.767 1.983 0.006", "Si 1.766 1.983 0.006", "Si 0 1.971 1.783", "Si 1.65 -2.287 0.061", "Si -1.651 -2.286 0.06", "Ti 0 -2.797 -1.807", "Ti 3.534 0.001 0.009", "Ti -3.534 0.001 0.009", "Ti 0 -0.014 -3.55", "Ti 0 -0.008 3.578"], "the atom and its nearest at the top, from its first site": ["Ti 0.352 -1.393 0.893", "Si 2.005 -2.571 -0.23", "Si 2.005 -0.213 2.013", "Si -1.812 -0.581 1.778", "Si -1.811 -2.209 0.006", "Si 1.608 -2.172 3.398", "Si 1.608 -0.615 -1.616", "Ti -0.023 0.011 3.598", "Ti -0.022 -2.799 -1.814", "Si -1.674 -2.267 3.472", "Si -1.673 -0.522 -1.689", "Si -0.005 1.893 1.728", "Si -0.005 -4.683 0.054", "Ti 3.517 -0.027 -0.008", "Ti 3.517 -2.762 1.79", "Si 1.738 1.933 -0.006", "Si 1.738 -4.721 1.788", "Si -1.763 1.919 -0.016", "Si -1.763 -4.709 1.798", "Si -0.007 -4.677 3.539", "Si -0.008 1.889 -1.756"]}, "run_times": ["r²SCAN relaxation of the perfect crystal (6 atoms): 19 s on 8 vCPUs (AMD EPYC).", "r²SCAN relaxations and nudged elastic band in the DFT code (119 atoms): 3,948 s on 16 vCPUs (AMD EPYC).", "r²SCAN single points along a jump, with their models in local orbitals, in the DFT code (119 atoms): 6,178 s on 32 vCPUs (Intel Xeon).", "PBEsol stresses of the perfect crystal, for its volume, in the DFT code (6 atoms): 44 s on 8 vCPUs (AMD EPYC).", "PBEsol single points along a jump, with their models in local orbitals, in the DFT code (119 atoms): 14,123 s on 32 vCPUs (Intel Xeon).", "RPBE stresses of the perfect crystal, for its volume, in the DFT code (6 atoms): 44 s on 8 vCPUs (AMD EPYC).", "RPBE single points along a jump, with their models in local orbitals, in the DFT code (119 atoms): 3,544 s on 32 vCPUs (Intel Xeon).", "LAK stresses of the perfect crystal, for its volume, in the DFT code (6 atoms): 48 s on 8 vCPUs (AMD EPYC).", "LAK single points along a jump, with their models in local orbitals, in the DFT code (119 atoms): 1,925 s on 32 vCPUs (AMD EPYC).", "r²SCAN residual resistivity in the DFT code (119 atoms): 344 s on 16 vCPUs (AMD EPYC)."]}